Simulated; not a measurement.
{"formula": "MgZnSe2", "space_group": "R3m", "property": "phonon spectrum", "method": {"name": "harmonic phonons by finite displacements in r²SCAN+rVV10", "program": "The DFT code for the forces and phonopy 4.13 for the interpolation, with our own scripts for the force constants and sums", "known_error": "In our tests of r²SCAN on insulators without moments, the highest optical frequency at Γ, without any longitudinal shift, was typically 1.3% from the measured one (91 crystals) and the entropy at 298 K 1.2% (62), with nine in ten within about 6 and 4%, but one soft polar mode was 30% too low."}, "notes": ["The force constants are from frozen waves at 8 distinct wavevectors, on a superlattice that is at least 16 Å across.", "The LO–TO splitting is from Born charges and ε∞ found by perturbation theory with r²SCAN.", "The optical frequencies at Γ are without the shift of the longitudinal modes.", "The sums over the modes are given whether or not the crystal survives to each temperature, and leave out anharmonicity and thermal expansion.", "An instability between the calculated wavevectors could be missed, as could a weak one to a uniform strain.", "The Debye temperature is that of a Debye spectrum with the same mean frequency, and can lie far from the usual one, which rests on the sound waves.", "The dispersion's lines are in the reciprocal axes of the conventional cell, and run from Γ up to the wave that doubles the primitive cell. A point with * is interpolated, which is least sure for the lowest branches, and can make a real mode imaginary. At ζ = 0 the longitudinal modes have their shift for that direction.", "Wavevectors q are in the reciprocal axes of the conventional cell.", "The remaining notes are on the crystal's structure and ground state.", "The gap in r²SCAN+rVV10 is typically 20 to 30% too narrow, by our tests."], "caution": "The crystal's structure or ground state is in some doubt; see the notes after the results.", "structure": {"cell": {"a": 4.084, "c": 20.106}, "sites": [["Mg", "3a", 0, 0, 0], ["Zn", "3a", 0, 0, 0.5001], ["Se", "3a", 0, 0, 0.1279], ["Se", "3a", 0, 0, 0.6216]], "relaxed_in": "r²SCAN+rVV10", "starting_structure": "a calculated one from the Alexandria database"}, "values": {"has_imaginary_modes": false, "highest_frequency_cm-1": 340, "optical_frequencies_at_gamma_cm-1": [54, 54, 174, 188, 188, 209, 298, 298, 301], "highest_longitudinal_frequency_at_gamma_cm-1": 340, "frequencies_at_zone_boundary_cm-1": {"q = (0, 0, 3/2)": [36, 36, 48, 48, 101, 131, 188, 188, 235, 297, 297, 338], "q = (0, 1/2, 1)": [54, 54, 74, 76, 171, 183, 189, 194, 202, 292, 298, 326], "q = (1/2, 0, 1/2)": [65, 72, 84, 103, 154, 166, 188, 192, 210, 292, 297, 320]}, "dispersion_cm-1": {"(ζ, 0, 0)": {"ζ = 0": [0, 0, 0, 54, 54, 174, 188, 209, 210, 298, 301, 331], "ζ = 3/8*": [59, 66, 72, 101, 140, 173, 188, 195, 210, 290, 297, 324], "ζ = 3/4": [56, 61, 65, 91, 118, 148, 187, 197, 222, 294, 296, 329], "ζ = 9/8*": [31, 54, 59, 66, 88, 145, 188, 195, 226, 297, 305, 328], "ζ = 3/2": [54, 54, 74, 76, 171, 183, 189, 194, 202, 292, 298, 326]}, "(ζ, ζ, 0)": {"ζ = 0": [0, 0, 0, 54, 54, 174, 188, 209, 210, 298, 301, 331], "ζ = 1/6*": [45, 68, 81, 96, 112, 165, 190, 199, 212, 289, 300, 323], "ζ = 1/4": [61, 82, 100, 103, 143, 171, 186, 194, 209, 289, 303, 312], "ζ = 1/3*": [69, 79, 92, 111, 161, 169, 184, 196, 207, 290, 304, 307], "ζ = 1/2": [54, 54, 74, 76, 171, 183, 189, 194, 202, 292, 298, 326]}, "(0, 0, ζ)": {"ζ = 0": [0, 0, 0, 54, 54, 175, 188, 188, 225, 298, 298, 340], "ζ = 3/8*": [10, 10, 32, 54, 54, 170, 188, 188, 227, 298, 298, 340], "ζ = 3/4*": [21, 21, 53, 53, 61, 157, 188, 188, 231, 298, 298, 339], "ζ = 9/8*": [31, 31, 51, 51, 87, 142, 188, 188, 234, 297, 297, 338], "ζ = 3/2": [36, 36, 48, 48, 101, 131, 188, 188, 235, 297, 297, 338]}}, "density_of_states": {"bin_width_cm-1": 20, "percent_of_modes": [0, 1, 6, 15, 9, 3, 2, 5, 7, 16, 8, 1, 0, 0, 13, 7, 6]}, "mean_frequency_cm-1": 175, "mean_frequency_by_element_cm-1": {"Mg": 264, "Zn": 139, "Se": 148}, "debye_temperature_of_the_mean_frequency_K": 335, "widest_gap_cm-1": 54, "branch_groups": [{"branches": 9, "range_cm-1": [0, 235], "kinetic_energy_percent": {"Se": 60, "Zn": 33}}, {"branches": 3, "range_cm-1": [289, 340], "kinetic_energy_percent": {"Mg": 81, "Se": 19}}], "zero_point_energy_meV_per_atom": 32.5, "vibrational_free_energy_meV_per_atom": {"50 K": 32, "100 K": 27, "200 K": 7, "298 K": -23, "600 K": -159, "1000 K": -399}, "vibrational_entropy_J_per_K_mol_atoms": {"50 K": 4.5, "100 K": 12.4, "200 K": 25.3, "298 K": 34.3, "600 K": 51.0, "1000 K": 63.6}, "isochoric_heat_capacity_J_per_K_mol_atoms": {"50 K": 7.8, "100 K": 15.3, "200 K": 21.4, "298 K": 23.2, "600 K": 24.5, "1000 K": 24.8}, "isochoric_specific_heat_at_298_K_J_per_g_K": 0.375, "mean_on_site_force_constant_N_per_m": {"Mg": 111, "Zn": 90, "Se": 127}, "rms_displacement_along_one_axis_at_298_K_Å": {"Mg": 0.121, "Zn": 0.12, "Se": 0.108}, "rms_displacement_along_one_axis_at_0_K_Å": {"Mg": 0.06, "Zn": 0.05, "Se": 0.045}, "rms_displacement_by_axis_at_298_K_Å": {"Mg": {"c": 0.119, "perpendicular to c": 0.122}, "Zn": {"c": 0.12, "perpendicular to c": 0.121}, "Se": {"c": 0.107, "perpendicular to c": 0.109}}}, "ground_state": {"method": "r²SCAN+rVV10", "program": "dft", "energy_above_hull_meV_per_atom": 32, "magnetic_order": "none"}, "notes_on_the_results": {"notes": ["The zone's boundary is listed only where a wave doubles the cell. The softest mode there has 55% of its kinetic energy on Se and 42% on Zn, and moves the atoms mostly perpendicular to c.", "The remaining notes are on the crystal's structure and ground state.", "Another structure of this formula, one from Alexandria in space group Pna2_1, lies 8 meV per atom below the crystal."]}, "run_times": {"this_property": ["r²SCAN+rVV10 single point, 29 runs: from 10 s (4 atoms, 256 k-points) to 27 s (8 atoms, 128 k-points) on 4 vCPUs (AMD EPYC), summing to 11 min.", "r²SCAN+rVV10 single point, 29 runs (16 atoms, 64 k-points): 12 to 22 s each on 16 vCPUs (AMD EPYC), summing to 8.0 min.", "r²SCAN DFPT permittivity and Born charges with their ground state (4 atoms, 196 k-points, further k-points of its own for the field's response): 39 s on 4 vCPUs (AMD EPYC).", "phonopy, phonon spectrum and thermal properties from given force constants (4 atoms): 2 s on 4 vCPUs (AMD EPYC).", "phonopy, phonon density of states from given force constants (4 atoms): 2 s on 4 vCPUs (AMD EPYC).", "phonopy, phonon dispersion from given force constants (4 atoms): 1 s on 4 vCPUs (AMD EPYC).", "Together these used 2.9 vCPU-hours."]}}